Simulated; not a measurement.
{"formula": "BaCuMnSe3", "space_group": "P2_1/m", "property": "magnetic moments under pressure", "method": {"name": "r²SCAN, from cells of slightly less and more volume with the shape and atoms relaxed, at 0 K", "program": "dft", "known_error": "In our tests of r²SCAN on three strongly magnetic metals, the net moment's fall with pressure was within 12% of the measured one in two of them, but three times too small in YFe₂, and in 29 crystals whose d ln m/d ln V was 1 or more, another meta-GGA found no magnetic order in half, and typically differed by a factor of two in the rest."}, "notes": ["The remaining notes are on the crystal's structure and ground state.", "Without a U, r²SCAN can turn an insulating sulfide or selenide with moments into a metal, as r²SCAN did GaV₄S₈ in our tests, though most such metals had no gap in HSE06 either.", "r²SCAN can give a metal moments that are too large, or that the real one lacks, and can choose the wrong order."], "caution": "Some of these results are doubtful; see the notes after them.", "values": {"log_moment_slope_with_log_volume": 0.51, "hydrostatic_bulk_modulus_GPa": 43.2}, "structure": {"cell": {"a": 8.338, "b": 4.06, "c": 9.042, "beta": 108.51}, "sites": [["Ba", "2e", 0.2093, 0.25, 0.2499], ["Cu", "2e", 0.0755, 0.25, 0.5872], ["Mn", "2e", 0.6768, 0.25, 0.1477], ["Se", "2e", 0.1135, 0.25, 0.8662], ["Se", "2e", 0.5392, 0.25, 0.8544], ["Se", "2e", 0.7673, 0.25, 0.4477]], "relaxed_in": "r²SCAN", "starting_structure": "a calculated one from the Alexandria database"}, "ground_state": {"method": "r²SCAN", "program": "dft", "energy_above_hull_meV_per_atom": 57, "magnetic_order": "ferromagnetic"}, "notes_on_the_results": {"notes": ["With 2% less and more volume (steps of 0.02 in ln V), and the shape and atoms relaxed, in the same magnetic order, the pressure changes by +0.89 and −0.83 GPa, which is a bulk modulus of 43.2 GPa. Each 1% of volume changes a by 0.53%, b by 0.23% and c by 0.22%, and the angles too.", "The integral of the spin density's size, which is 0.79 μB per atom, changes by −1.05% when squeezed and by +0.98% when stretched, so d ln m/d ln V is 0.51. The net moment changes by −0.001 and +0.003 μB per formula unit.", "Its elastic constants didn't settle whether the structure is mechanically stable, and these results are for it with its symmetry kept."]}, "run_times": {"this_property": ["r²SCAN relaxation in a fixed cell, 9 runs (12 atoms, 300 k-points, spin-polarised): from 52 s (2 steps) to 2.4 min (5 steps) on 16 vCPUs (Intel Xeon), summing to 15 min."]}}